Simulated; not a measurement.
{"formula": "La5Au2Si2", "space_group": "Cmce", "property": "orbital make-up of the electronic states", "method": {"name": "r²SCAN, with Löwdin's projections of the states", "program": "our DFT code", "known_error": "In our tests on 61 crystals, our DFT code and VASP agreed within 0.05 eV on a centre and 1 point on a share nine times in ten, but another choice of orbitals often changes a share by 10 to 60% of itself, and typically moves a centre by 0.1 eV, or by 0.3 for an early metal's d and 0.7 for a metal's p."}, "notes": ["Our DFT code projects the states on free atoms' orbitals, made orthogonal by Löwdin's method, and our own script averages over energy, so counts and shares are approximate.", "A shell's centre is the mean energy of the middle 80% of its filled states, over all its element's atoms, and its marks are the means around their 10% and 90% points. Its count includes its share of the bonds, so a formally empty shell has one too.", "Energies are from the Fermi level, and states are counted down to −12 eV, or −17 for La 5d and Si 3p. A shell may have gaps between its marks, so its centre is a mean and needn't be a level. Weight in a distant band can pull a mark far out, and the centre too.", "Densities of states are of both spins, and are converged to about 5%, except beside narrow peaks and in dips. Those at the Fermi level are averaged over about 0.1 eV, so beside a steep edge they take in its tail.", "The rest of the states lies in shells that aren't named, such as most elements' outer s, or in no orbital, as between the atoms. Most metals' empty p shells aren't projected on, so their neighbours' counts and shares take in part of that weight.", "The d shell of La is wide enough to take in part of the neighbours' states, so its weight in the filled states and at the Fermi level can be too high.", "The f shell of La is empty in the free atom, so its count is mixed in from other states, and its weight in the filled states and at the Fermi level depends much on the projection.", "These states are calculated without spin–orbit coupling, which would split Au 5d."], "values": {"filled_shells": {"La 5d": {"electrons_per_atom": 2.2, "centre_eV": -1.83, "lower_mark_eV": -5.5, "upper_mark_eV": -0.2}, "La 4f": {"electrons_per_atom": 0.2, "centre_eV": -1.63, "lower_mark_eV": -5.1, "upper_mark_eV": -0.1}, "Au 5d": {"electrons_per_atom": 9.5, "centre_eV": -4.95, "lower_mark_eV": -5.2, "upper_mark_eV": -4.7}, "Si 3p": {"electrons_per_atom": 2.9, "centre_eV": -1.98, "lower_mark_eV": -3.7, "upper_mark_eV": -0.7}}, "states_at_the_fermi_level_per_eV_per_atom": 0.86, "mean_states_per_eV_per_atom_in_ranges_from_the_fermi_level": {"−1.5 to 0 eV": 0.74, "−0.3 to 0 eV": 1.1, "0 to 0.3 eV": 0.96, "0 to 1.5 eV": 0.96}, "shares_at_the_fermi_level_percent": {"La 5d": 69, "Si 3p": 8, "La 4f": 6, "Au 5d": 2, "the rest": 15}, "states_at_the_fermi_level_per_eV_per_atom_of_its_element": {"La 5d": 1.08, "La 4f": 0.098, "Au 5d": 0.066, "Si 3p": 0.31}}, "structure": {"cell": {"a": 15.905, "b": 8.036, "c": 8.001}, "sites": [["La", "4a", 0, 0, 0], ["La", "16g", 0.1359, 0.1774, 0.3298], ["Au", "8d", 0.2046, 0, 0], ["Si", "8f", 0, 0.1129, 0.6129]], "relaxed_in": "r²SCAN", "starting_structure": "a calculated one from the Alexandria database"}, "ground_state": {"method": "r²SCAN", "program": "our DFT code", "energy_above_hull_meV_per_atom": 36, "magnetic_order": "none"}, "notes_on_the_results": {"notes": ["Within 1.5 eV of the Fermi level the density of states, per eV and atom and averaged over about 0.1 eV, is highest (1.47) at the upper end of that range. Within 1.5 eV of the Fermi level it is lowest (0.35) at −1.05 eV."]}, "run_times": {"this_property": ["Our DFT code, r²SCAN single point with density of states (18 atoms, 5×5×5 k-mesh, 648-point k-mesh for the density of states): 72 s on 16 vCPUs (AMD EPYC)."]}}